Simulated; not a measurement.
{"formula": "CeBr3", "space_group": "Cmcm", "property": "refractive index and optical absorption", "method": {"name": "r²SCAN+rVV10 by independent particles, moved to HSE06's gap, without excitons, local fields, phonons or spin–orbit coupling", "program": "dft", "known_error": "We have no test on magnets, and in our tests on 54 other crystals with direct gaps over 1.2 eV, it missed the refractive index measured below the gap by 3% on average."}, "notes": ["Spin–orbit coupling, which is left out, splits a partly filled f shell, and may change the gap and this spectrum markedly.", "The onsets share the error of HSE06's gap. We have no test on such magnets, and in our tests on 44 magnetic insulators of 3d metals HSE06 missed the measured gap by 0.7 eV on average.", "The remaining notes are on the crystal's structure and ground state.", "r²SCAN leaves the 4f electron of trivalent Ce at the Fermi level, which can make an insulator a metal. A partly filled 4f shell has several states in r²SCAN, and a calculation can end in one that is up to 0.1 eV per atom above the lowest.", "r²SCAN+rVV10 can choose the wrong magnetic order, or give one to a crystal that really has none."], "caution": "Some of these results are doubtful; see the notes after them.", "values": {"refractive_index_at_long_wavelengths": 1.91, "electronic_permittivity": 3.64, "refractive_index_at_589_nm": 1.94, "refractive_index_at_589_nm_by_polarisation": {"along a": 1.97, "along b": 1.89, "along c": 1.95}, "birefringence_at_long_wavelengths": 0.073, "birefringence_at_589_nm": 0.078, "abbe_number": 42, "onset_of_direct_absorption_at_1_per_μm_eV": 4.75, "onset_above_band_gap_eV": 1.01, "onset_of_direct_absorption_at_10_per_μm_eV": 5.77, "direct_absorption_at_589_nm_per_μm": 0, "efficiency_of_an_ideal_solar_cell_0.5_μm_thick_by_direct_absorption_percent": 0.0}, "measured": ["Measured on CeBr3 (P63/m): refractive index 2.17 (at 532 nm, Pfund's method).", "Measured on CeBr3 (P63/m): refractive index 2.09 (at 380 nm).", "Measured on CeBr3 (P63/m): refractive index 2.12 (at 633 nm, Pfund's method).", "Measured on CeBr3 (P63/m): refractive index 1.9 (at 370 nm, at emission peak wavelength).", "Measured on CeBr3 (P63/m): refractive index 1.9 (single crystal, at 371 nm)."], "structure": {"cell": {"a": 4.154, "b": 12.59, "c": 9.207}, "sites": [["Ce", "4c", 0, 0.2433, 0.25], ["Br", "4c", 0, 0.5785, 0.25], ["Br", "8f", 0, 0.1438, 0.564]], "relaxed_in": "r²SCAN+rVV10", "starting_structure": "a calculated one from the Open Quantum Materials Database"}, "ground_state": {"method": "r²SCAN+rVV10", "program": "dft", "energy_above_hull_meV_per_atom": 8, "magnetic_order": "antiferromagnetic", "kind_of_order_is_decided_in_this_method": false}, "notes_on_the_results": {"notes": ["Every transition is moved up by 2.89 eV, which makes the least direct gap 3.95 eV, as in HSE06. The band gap in HSE06 is 3.74 eV, and without phonons nothing is absorbed between the two. The spectrum's run in the DFT code moved the transitions up by 2.60 eV, and our own script moved them from there to HSE06's direct gap, keeping their dipoles and finding the change in ε₁ by the Kramers–Kronig relation.", "The transition across r²SCAN+rVV10's least direct gap, at Γ, is forbidden or nearly so: its Kane energy 2|p|²/m is under 0.01 eV. No transition at that point up to 3.0 eV higher has a mean Kane energy of 1 eV.", "Direct absorption that is under 1 per μm, but can still matter in a thick piece, begins at the least direct gap of 3.95 eV.", "Some polarisation reaches 1 per μm at 3.97 eV, and each has done so by 5.28 eV. But they don't all reach it at once until 5.53 eV. By axis, it is first reached at 4.74 eV along a, 5.27 eV along b and 3.97 eV along c.", "Up to 11 eV, the mean ε₂, smoothed by 0.1 eV, has peaks of 2.1 at 6.8 eV and 7.6 at 9.7 eV.", "The mean indices, the absorption, its onsets and the efficiency are from n and k averaged over the three principal polarisations, whose permittivities are the eigenvalues of the complex tensor. The electronic permittivity is the mean of those eigenvalues in the static limit, and so needn't be the mean index squared.", "The shift exceeds the gap that it corrects, so the strength of the absorption near the edge is uncertain. Where that absorption is strong, the index is uncertain too, even at long wavelengths. In a magnet one shift for all transitions is crude, and those within an ion's own shell, which colour many such crystals, are missing. Local fields would lower the index and the absorption most for light polarised perpendicular to its layers. In our tests on four layered semiconductors, that index less the one within the layers was 0.2 to 0.6 too high, so a large birefringence may be half the real one, and a small one many times too small or of the wrong sign. r²SCAN+rVV10 misplaces the f levels of Ce, so the transitions from or to them are unreliable.", "The remaining notes are on the crystal's structure and ground state.", "The crystal lies 8 meV per atom above another structure of this formula, one from the Materials Project in space group P6_3/m.", "The magnetic order is undecided, since the states that were compared may fill their orbitals differently.", "Relaxing the crystal in its magnetic order failed or led to another order, so its structure is not its own minimum.", "Beside the open 4f shell of trivalent Ce, the gap in r²SCAN+rVV10 usually opens at the 4f levels, and one of this size was typically a third of HSE06's in our tests."]}, "run_times": {"this_property": ["HSE06 single point with band energies, 2 runs (8 atoms, 45 k-points, bands at 8 k-points, spin-polarised): 6.0 to 9.8 min each on 16 vCPUs (Intel Xeon).", "PBEsol+U single point (8 atoms, 12 k-points, spin-polarised): 39 s on 4 vCPUs (Intel Xeon).", "PBEsol+U single point (8 atoms, 12 k-points, spin-polarised): 14 s on 16 vCPUs (Intel Xeon).", "PBEsol+U search for the lowest filling of the orbitals (8 atoms, 12 k-points, spin-polarised, light settings): 45 s on 4 vCPUs (Intel Xeon).", "r²SCAN+rVV10 single point with independent-particle optics, 2 runs (8 atoms, 162 k-points, spin-polarised): 5.0 min (1 k-point for the optics, 38 empty bands) and 25 min (67 empty bands, k·p interpolation between the k-points) on 4 vCPUs (Intel Xeon).", "Together these used 6.4 vCPU-hours.", "Of these, the runs added for an absorption spectrum (methods run: r²SCAN+rVV10) used 2.0 vCPU-hours.", "A calculation may also rest on runs that weren't added for it."]}}